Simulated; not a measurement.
{"material": "amorphous Hf₆₉Ta₃₁ oxide", "family": "amorphous high-κ oxides", "design": {"base": "Hf", "second": "Ta", "second_percent": 31, "third": null, "third_percent": 0, "fourth": null, "fourth_percent": 0, "nitrogen": 0}, "nominal_atomic_percent": {"Hf": 21.87, "O": 68.3, "Ta": 9.83}, "method": "One cell of this glass, which learned potentials quenched from the melt and DFT then relaxed. One cell's values scatter about the glass's. Springs kept the hot anions from pairing. So fast a quench leaves more disorder than a real glass has, and the composition may really crystallise or unmix. VASP then calculated the cells in r²SCAN+rVV10 at one k-point, without spin. A cell counts as relaxed if no force is over 0.15 eV/Å. A learned potential proposes how the ions follow a strain or a field, and directions in which it slides are pinned. That can leave one cell's modulus a fifth too high. The moduli are Voigt's averages, an upper bound. Neighbours are counted within 1.32 times the cation's usual distance to its three nearest anions, and their means are over the cations. The mean bond length averages each kind of bond's median. The formation energy is from the elements' crystals and molecules, whose runs had their own cutoff and k-meshes, with no correction. The electrons' responses are plain r²SCAN's. The spectrum is of independent electrons on a finer mesh, with the empty bands raised by HSE06's shift. Tauc's line is fitted where α is 30,000 to 200,000 per cm, and no gap is given where it ends well below the cells' lowest transitions. The index is at 633 nm, from ε∞ in a finite field, with that spectrum's dispersion.", "check_against_measurements": {"summary": "Against measurements on dense films and bulk glasses of oxides and oxynitrides, this method's mean error, and its root-mean-square error in a change, were: density 1% low and 5% (45 cases); Young's modulus 18% low and 21% (29 cases); index 1% high and 3% (34 cases); dielectric constant κ 3% low and 37% (76 cases); Tauc gap 13% low and 23% (31 cases, and 1 with no value). Over amorphous materials of all sorts, they were 1% high and 2% for 50 bond lengths, and 1% high and 13% for 53 coordination numbers. No formation energy or thermal conductivity was compared.", "properties": {"density": {"bar": "met", "least_change_taken_as_resolved": "12%"}, "Young's modulus": {"bar": "missed, with an error in a change of 21% (23% among films), against a bar of 11% and 64% for predicting no change", "least_change_taken_as_resolved": "26%"}, "refractive index": {"bar": "missed, with an error in a change of 4.1% among films, against a bar of 3.5% and 19% for predicting no change", "least_change_taken_as_resolved": "7%"}, "dielectric constant κ": {"bar": "missed, with an error in a change of 37% (45% among films), against a bar of 15% and 90% for predicting no change", "least_change_taken_as_resolved": "57%"}, "Tauc gap": {"bar": "missed, with an error in a change of 23%, against a bar of 9% and 39% for predicting no change", "least_change_taken_as_resolved": "26%"}, "mean bond length": {"bar": "missed, with an error in a change of 2.7% among films, against a bar of 2% and 22% for predicting no change", "least_change_taken_as_resolved": "4%"}, "mean coordination number": {"bar": "missed, with an error in a change of 13% (15% among films), against a bar of 10% and 69% for predicting no change", "least_change_taken_as_resolved": "17%"}}}, "atoms_in_the_cell": {"Hf": 22, "O": 69, "Ta": 10}, "density_g_per_cm3": 8.865, "youngs_modulus_gpa": 137.448, "mean_coordination": 6.344, "mean_bond_length_angstrom": 2.069, "formation_energy_ev_per_atom": -3.494, "static_dielectric_constant": 20.026, "refractive_index": 2.109, "tauc_gap_ev": 4.889, "bulk_modulus_gpa": 126.118, "shear_modulus_gpa": 52.128, "electronic_dielectric_constant": 4.297, "hse06_gap_between_levels_at_gamma_ev": 4.638, "failures": [], "structure_from_the_learned_potential": {"cubic_cell_side_angstrom": 10.902, "positions_angstrom": {"Hf": [[9.842, 9.677, 3.227], [5.798, 5.63, 10.356], [3.737, 1.255, 8.615], [7.359, 3.222, 1.626], [8.81, 9.192, 6.808], [5.86, 8.757, 8.963], [1.514, 3.719, 9.042], [3.482, 3.82, 0.754], [3.079, 9.102, 7.288], [6.237, 0.241, 6.497], [0.37, 3.863, 4.13], [9.534, 3.325, 7.584], [10.839, 6.208, 8.04], [8.393, 5.579, 5.723], [3.396, 4.698, 4.698], [8.858, 1.865, 4.743], [4.305, 6.999, 2.517], [1.158, 1.003, 2.282], [6.726, 9.838, 3.485], [2.497, 7.226, 10.004], [0.175, 9.532, 9.155], [1.431, 8.601, 1.608]], "O": [[1.542, 4.173, 0.231], [8.145, 8.793, 2.388], [6.071, 7.806, 3.537], [0.695, 10.545, 4.057], [8.419, 0.125, 3.612], [2.483, 8.049, 3.39], [2.308, 2.302, 7.546], [1.68, 8.46, 5.717], [6.645, 7.064, 9.312], [0.76, 6.747, 0.387], [7.626, 3.244, 6.388], [4.635, 10.456, 7.731], [5.824, 0.687, 4.487], [6.04, 4.459, 8.63], [0.322, 1.708, 0.632], [0.116, 4.742, 2.415], [7.83, 1.255, 0.535], [4.905, 3.346, 4.271], [4.04, 4.421, 6.568], [3.655, 5.113, 2.471], [9.587, 3.984, 5.175], [10.481, 4.77, 9.623], [5.284, 1.976, 7.299], [3.301, 2.885, 9.795], [10.508, 1.931, 6.206], [1.846, 5.705, 8.786], [2.023, 10.818, 8.632], [5.661, 3.897, 0.501], [1.461, 9.043, 10.57], [8.546, 2.474, 9.082], [1.483, 5.705, 4.591], [9.172, 3.494, 0.703], [10.569, 10.424, 7.378], [3.868, 5.654, 10.451], [3.223, 7.725, 1.012], [5.95, 6.845, 1.189], [6.341, 5.511, 5.808], [9.843, 8.837, 5.09], [6.641, 9.361, 5.445], [3.201, 0.78, 4.128], [0.092, 2.112, 8.829], [7.736, 2.703, 3.459], [3.846, 8.51, 9.246], [8.62, 6.5, 3.919], [7.686, 7.452, 6.367], [3.082, 2.231, 1.989], [7.128, 5.004, 2.447], [9.022, 6.306, 0.971], [4.856, 7.802, 7.15], [0.018, 10.211, 1.643], [6.634, 9.613, 10.591], [2.139, 3.181, 4.505], [4.295, 6.554, 4.639], [4.079, 9.236, 5.271], [9.756, 10.781, 10.02], [9.76, 8.142, 8.356], [0.446, 4.307, 7.309], [5.767, 1.811, 1.9], [10.407, 6.553, 6.052], [10.631, 2.029, 3.459], [8.952, 5.272, 7.655], [2.489, 10.27, 2.259], [2.213, 10.783, 6.184], [10.882, 7.842, 2.929], [4.859, 0.801, 10.248], [1.463, 8.034, 8.22], [8.193, 0.507, 6.189], [7.174, 9.848, 7.88], [5.444, 10.227, 2.04]], "Ta": [[0.571, 7.379, 4.718], [7.744, 6.75, 2.276], [0.957, 0.959, 7.112], [9.598, 1.689, 10.463], [10.605, 5.157, 0.641], [2.552, 9.881, 4.291], [5.786, 7.479, 5.577], [5.807, 3.876, 6.955], [6.15, 0.271, 0.525], [4.591, 1.782, 3.394]]}}, "structure_relaxed_by_dft": {"cubic_cell_side_angstrom": 10.861, "positions_angstrom": {"Hf": [[9.481, 8.988, 3.198], [5.638, 5.658, 10.067], [3.617, 1.227, 8.498], [7.44, 3.404, 1.494], [8.752, 9.104, 6.665], [5.97, 8.83, 9.025], [1.347, 3.672, 8.932], [3.189, 3.572, 0.813], [3.191, 9.118, 7.483], [6.823, 0.797, 7.266], [0.139, 3.755, 4.313], [9.267, 3.207, 7.386], [10.704, 6.194, 7.998], [8.49, 5.788, 5.521], [3.236, 4.531, 4.676], [8.561, 1.6, 4.63], [4.201, 6.803, 2.55], [0.866, 0.946, 2.357], [6.552, 9.728, 3.588], [2.468, 7.102, 10.037], [0.389, 9.609, 8.944], [1.444, 8.501, 1.686]], "O": [[1.266, 3.997, 0.161], [7.764, 8.753, 2.13], [5.982, 7.606, 3.435], [1.136, 0.204, 4.415], [8.458, 10.669, 3.634], [2.521, 7.995, 3.464], [1.984, 2.137, 7.568], [2.119, 8.602, 5.713], [6.775, 7.155, 9.495], [0.98, 6.579, 0.702], [7.411, 2.699, 6.279], [4.945, 10.485, 7.967], [6.305, 0.716, 4.859], [5.914, 4.699, 8.283], [10.781, 1.348, 0.651], [10.803, 4.621, 2.562], [7.616, 1.43, 0.45], [4.984, 3.36, 4.604], [3.845, 4.473, 6.581], [3.523, 4.884, 2.527], [9.127, 3.958, 4.991], [10.233, 5.27, 9.677], [5.144, 2.112, 7.385], [3.114, 2.894, 9.691], [10.337, 2.066, 5.959], [1.735, 5.642, 8.754], [2.346, 10.502, 8.768], [6.368, 4.106, 0.039], [1.259, 8.855, 10.577], [8.041, 1.838, 8.6], [1.47, 5.588, 4.634], [9.205, 3.487, 0.562], [0.247, 10.645, 7.146], [3.7, 5.458, 10.588], [3.286, 7.773, 1.061], [5.809, 6.588, 1.189], [6.436, 5.44, 5.613], [10.216, 8.861, 5.103], [7.041, 9.058, 5.355], [3.738, 0.903, 3.98], [10.436, 2.563, 9.024], [7.29, 2.266, 3.188], [4.024, 8.145, 9.261], [8.539, 7.023, 3.849], [7.646, 7.314, 6.582], [2.291, 2.256, 1.93], [7.3, 4.946, 2.751], [8.993, 6.356, 1.057], [4.911, 7.976, 6.97], [10.771, 9.908, 2.024], [6.266, 9.816, 10.729], [1.893, 2.934, 4.877], [4.241, 6.378, 4.656], [4.654, 9.273, 4.558], [9.718, 10.691, 9.698], [9.917, 8.217, 8.124], [0.268, 4.248, 7.224], [5.211, 2.465, 1.685], [10.428, 6.526, 5.931], [10.292, 2.019, 3.412], [8.8, 5.129, 7.454], [2.406, 10.262, 2.376], [2.911, 0.004, 6.231], [0.145, 7.545, 3.04], [4.554, 1.018, 10.283], [1.602, 7.988, 8.191], [8.491, 0.261, 6.209], [7.435, 9.829, 8.049], [5.502, 0.02, 2.324]], "Ta": [[0.882, 7.441, 4.787], [7.516, 6.724, 2.144], [1.159, 1.07, 6.164], [9.387, 1.565, 10.301], [10.564, 5.132, 0.728], [2.94, 10.003, 4.267], [5.846, 7.394, 5.494], [5.622, 3.895, 6.69], [5.887, 0.614, 0.568], [5.306, 1.819, 3.588]]}}, "run_times": ["melt and quench on the learned potential PET-MAD-S 1.6 (101 atoms): 3,814 s on 4 vCPUs (Intel Xeon).", "r²SCAN+rVV10 relaxation in VASP, 6 runs (101 atoms): 388 to 1,785 s each on 16 vCPUs (AMD EPYC, Intel Xeon).", "r²SCAN response to a field in VASP, 4 runs (101 atoms): 1,856 to 2,283 s each on 16 vCPUs (AMD EPYC).", "r²SCAN+rVV10 force constants in VASP, 4 runs (101 atoms): 551 to 1,343 s each on 16 vCPUs (AMD EPYC).", "r²SCAN+rVV10 elastic constants in VASP, 6 runs (101 atoms): 917 to 1,680 s each on 16 vCPUs (AMD EPYC, Intel Xeon).", "HSE06 levels in VASP, 4 runs (101 atoms): 303 to 345 s each on 16 vCPUs (AMD EPYC).", "r²SCAN optical spectrum in VASP, 4 runs (101 atoms): 822 to 1,110 s each on 16 vCPUs (AMD EPYC).", "melt and quench on the learned potential PET-MAD-S 1.6 (with VASP's single points, to correct its pressure), 5 runs (101 atoms): 4,919 to 8,548 s each on 4 vCPUs (AMD EPYC)."]}